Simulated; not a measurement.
{"material": "P6/mmm YSi₂(10-11) on P6₃/mmc PtSb(10-10)", "family": "joints between two conductors", "design": {"substrate": "PtSb", "film": "YSi2 P6/mmm", "fit": 1}, "method": "One abrupt interface between two stoichiometric slabs in vacuum, at 0 K, with the film strained to the substrate. Indices are on the axes of each space group's standard setting. Each crystal was relaxed beforehand in r²SCAN+rVV10 in VASP. The learned potential PET-MAD ranked its faces and endings, and with D3 chose the arrangement, and but for magnetic metals and some other magnets set the film's thinning and inner displacements and each slab's far face, which DFT holds as they are. r²SCAN+rVV10 in our DFT code (PAW, 480 eV, dipole correction) relaxed up to 6 Å on each side of the interface, and the same atoms of each slab alone, for up to three pairs of endings. The values are those of the pair with the highest work of separation less the cost of its two cuts, which is the potential's less what the bare slabs gain in DFT.", "check_against_measurements": {"summary": "The works were compared with published values for 30 pairs. The 6 pairs of solid elements, whose values rest on estimated surface energies, were 0.27 J/m² off (root mean square), but the 24 of a metal on a carbide, nitride or boride, mostly measured as liquid drops and then raised by 28% (the median by which the solid metals' calculated surface energies exceed their liquids' measured surface tensions), were 1.3 J/m² too high on average, and their differences hardly beat predicting none (1.15 against 1.26 J/m²). The work functions of 41 faces, nearly all of elements, were 0.31 eV off, and 0.11 eV too low on average. Works between other compounds, and the distance, are unchecked. About a fifth of the library was added after this comparison: most of its magnets, ordered alloys and semimetals, every crystal of over 24 atoms, and those with Pr, Nd or a noble gas.", "properties": {"work of separation": {"bar": "missed, with an error in a change of 1.18 J/m², against a bar of 0.45 and 1.44 for predicting no change", "least_change_taken_as_resolved": "1.45 J/m²"}, "contact potential": {"bar": "missed, with an error in a change of 0.41 eV, against a bar of 0.30 and 0.82 for predicting no change", "least_change_taken_as_resolved": "0.45 eV"}}}, "warnings": ["Nothing tests how far the two crystals would react in time, or whether this interface could be grown. Other faces, endings or oxygen contents can give very different values."], "caution": "Some of these results are doubtful; see the notes after them.", "substrate": {"formula": "PtSb", "space_group": "P6_3/mmc", "lattice_lengths_A": [4.16, 4.16, 5.52], "face": "(10-10)", "cells_in_the_ending": 1, "outer_planes_before_relaxing": "Sb, Pt₂ at 1.2 Å, Sb at 2.4 Å", "on_the_relaxed_bare_face": "each element's outermost atom lies at a depth of 0.0 Å for Sb and 1.2 Å for Pt", "bare_work_function_eV": 4.64}, "film": {"formula": "YSi2", "space_group": "P6/mmm", "lattice_lengths_A": [4.067, 4.067, 3.975], "face": "(10-11)", "cells_in_the_ending": 1, "outer_planes_before_relaxing": "Si, Y at 0.4 Å, Si at 0.9 Å, Si at 2.6 Å", "on_the_relaxed_bare_face": "each element's outermost atom lies at a depth of 0.0 Å for Si and 0.6 Å for Y", "note": "The lattice lengths are the unstrained crystal's, and the bare levels the strained film's.", "bare_work_function_eV": 4.13}, "fit": "2 cells of YSi₂(10-11) on 2 of PtSb(10-10), with [1-210] along [1-210], in 45.9 Å² and 62 atoms; the film is strained by +3.9% and +2.3% in the plane and −1.9% along its normal", "values": {"work_of_separation_J_per_m2": 1.37, "shortest_distance_across_A": 2.3, "contact_potential_eV": -0.5}, "standard_errors": {}, "definitions": {"work_of_separation_J_per_m2": "The energy to part the interface into two relaxed slabs, with the film still strained.", "shortest_distance_across_A": "The shortest distance between an atom of the substrate and one of the film.", "contact_potential_eV": "The film's work function less the substrate's, on the bare faces that join."}, "search": ["the learned potential PET-MAD, with D3's dispersion, relaxed 32 placings, and has a work of separation of 1.50 J/m² for this one", "PtSb ends, before relaxing and in one cell of its face, in Sb, Pt₂ at 1.2 Å, Sb at 2.4 Å", "YSi₂ ends, before relaxing and in one cell of its face, in Si, Y at 0.4 Å, Si at 0.9 Å, Si at 2.6 Å"], "other_endings": [], "bonding": "shortest distance across 2.30 Å (Si–Pt, the film's atom first); contacts within 1.17 times their covalent radii and 0.7 Å of both atoms' shortest: Si–Pt 4.4 per nm² at 2.30–2.54 Å, Si–Sb 4.4 per nm² at 2.65–2.90 Å, Y–Sb 6.5 per nm² at 3.06–3.30 Å, Y–Pt 2.2 per nm² at 3.24 Å", "structure": {"cell_A": [[4.16, 0.0, 0.0], [0.0, 11.041, 0.0], [0.0, 0.0, 40.32]], "symbols": "Sb Pt Pt Sb Sb Pt Pt Sb Sb Pt Pt Sb Sb Pt Pt Sb Sb Pt Pt Sb Sb Pt Pt Sb Sb Pt Pt Sb Sb Pt Pt Sb Si Y Si Si Y Si Si Y Si Si Y Si Si Y Si Si Y Si Si Y Si Si Y Si Si Y Si Si Y Si", "substrate_atoms": 32, "positions_from_the_learned_potential_A": [[0.0, 1.38, 7.19], [2.07, 0.01, 8.41], [2.08, 2.75, 8.41], [4.16, 4.14, 9.45], [2.08, 1.38, 10.73], [4.16, 11.04, 11.89], [4.16, 2.76, 11.9], [2.08, 4.14, 13.08], [0.0, 1.38, 14.28], [2.08, 11.02, 15.46], [2.08, 2.76, 15.38], [0.01, 4.15, 16.56], [2.12, 1.33, 17.8], [0.02, 0.08, 19.07], [0.07, 2.79, 18.76], [2.16, 3.99, 19.88], [0.0, 6.9, 7.19], [2.07, 5.53, 8.41], [2.08, 8.27, 8.41], [4.16, 9.66, 9.45], [2.08, 6.9, 10.73], [4.16, 5.52, 11.89], [4.16, 8.28, 11.9], [2.08, 9.66, 13.08], [0.0, 6.9, 14.28], [2.08, 5.54, 15.59], [2.07, 8.27, 15.49], [4.16, 9.59, 16.69], [2.04, 6.92, 18.03], [0.13, 5.73, 20.16], [4.11, 8.3, 19.12], [2.08, 9.86, 20.18], [2.12, 7.25, 33.13], [0.03, 9.47, 32.49], [0.04, 6.29, 32.39], [2.12, 10.4, 30.45], [2.12, 7.17, 30.03], [0.04, 9.57, 29.61], [0.04, 7.92, 27.9], [2.12, 10.28, 27.47], [2.12, 7.12, 27.04], [2.12, 5.45, 25.39], [0.03, 7.88, 24.85], [2.11, 10.22, 24.34], [2.11, 8.49, 22.64], [0.02, 0.21, 22.29], [0.04, 7.6, 21.56], [0.04, 1.73, 33.13], [2.11, 3.95, 32.49], [2.12, 0.77, 32.39], [0.04, 4.88, 30.45], [0.04, 1.65, 30.03], [2.12, 4.05, 29.61], [2.12, 2.4, 27.9], [0.04, 4.76, 27.47], [0.04, 1.6, 27.04], [0.04, 10.96, 25.31], [2.12, 2.34, 24.97], [0.04, 4.72, 24.55], [0.04, 3.12, 22.86], [2.13, 5.51, 22.49], [2.12, 2.37, 21.93]], "relaxed_positions_A": [[0.0, 1.38, 7.19], [2.07, 0.01, 8.41], [2.08, 2.75, 8.41], [4.16, 4.14, 9.45], [2.08, 1.38, 10.73], [4.16, 11.04, 11.89], [4.16, 2.76, 11.9], [2.08, 4.14, 13.08], [0.0, 1.38, 14.28], [2.08, 11.05, 15.52], [2.08, 2.78, 15.39], [0.0, 4.18, 16.54], [2.1, 1.36, 17.85], [0.01, 0.12, 19.17], [0.02, 2.82, 18.74], [2.1, 4.04, 19.89], [0.0, 6.9, 7.19], [2.07, 5.53, 8.41], [2.08, 8.27, 8.41], [4.16, 9.66, 9.45], [2.08, 6.9, 10.73], [4.16, 5.52, 11.89], [4.16, 8.28, 11.9], [2.08, 9.66, 13.08], [0.0, 6.9, 14.28], [2.08, 5.57, 15.55], [2.08, 8.3, 15.5], [4.16, 9.59, 16.72], [2.08, 6.95, 18.04], [0.04, 5.74, 20.33], [4.16, 8.32, 19.14], [2.09, 9.85, 20.19], [2.11, 7.16, 33.25], [0.02, 9.38, 32.62], [0.03, 6.2, 32.51], [2.11, 10.31, 30.57], [2.11, 7.08, 30.15], [0.03, 9.48, 29.74], [0.03, 7.83, 28.03], [2.11, 10.19, 27.6], [2.11, 7.03, 27.17], [2.1, 5.38, 25.49], [0.02, 7.82, 25.03], [2.1, 10.17, 24.43], [2.1, 8.49, 22.75], [0.02, 0.06, 22.42], [0.02, 7.65, 21.6], [0.03, 1.64, 33.25], [2.1, 3.86, 32.62], [2.11, 0.68, 32.51], [0.03, 4.79, 30.57], [0.03, 1.56, 30.15], [2.11, 3.96, 29.74], [2.11, 2.31, 28.03], [0.03, 4.67, 27.6], [0.03, 1.51, 27.17], [0.02, 10.97, 25.43], [2.11, 2.3, 25.1], [0.02, 4.74, 24.64], [0.02, 3.1, 22.99], [2.1, 5.45, 22.6], [2.1, 2.37, 21.95]], "largest_force_eV_per_A": 0.044}, "notes_on_the_results": {"warnings": ["The joined cell has rearranged, moving an atom of Pt in PtSb by 1.3 Å, and another search could end elsewhere."]}, "run_times": ["structure search with the learned potential PET-MAD and D3 (62 atoms): 151 s on 16 vCPUs (AMD EPYC).", "r²SCAN+rVV10 relaxation of a slab in our DFT code, 3 runs (30 to 62 atoms): 49 to 217 s each on 16 vCPUs (Intel Xeon).", "r²SCAN+rVV10 single point of a slab in our DFT code, 3 runs (30 to 62 atoms): 34 to 168 s each on 16 vCPUs (Intel Xeon)."]}